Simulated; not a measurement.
{"material": "amorphous Sn₇₅Ga₁₇In₈ oxide", "family": "amorphous oxide semiconductors", "design": {"base": "Sn", "second": "Ga", "second_percent": 17, "third": "In", "third_percent": 8, "fourth": null, "fourth_percent": 0}, "nominal_atomic_percent": {"Ga": 5.91, "In": 2.78, "O": 65.22, "Sn": 26.09}, "method": "The learned potential PET-MAD-S 1.6 cooled 6 melts of about 100 atoms (starting temperature 3300 to 3700 K) at 72 to 82 K/ps, with its pressure corrected to DFT's, to 45% of their starting temperature, and then to 300 K in a few ps. r²SCAN+rVV10 then relaxed each glass's atoms and volume at 0 K. Springs kept the hot anions from pairing. So fast a quench leaves more disorder than a real glass has, and the composition may really crystallise or unmix. VASP then calculated the cells in r²SCAN+rVV10 at one k-point, without spin. A cell counts as relaxed if no force is over 0.15 eV/Å. A learned potential proposes how the ions follow a strain or a field, and directions in which it slides are pinned. That can leave one cell's modulus a fifth too high. The moduli are Voigt's averages, an upper bound. Neighbours are counted within 1.32 times the cation's usual distance to its three nearest anions, and their means are over the cations. The mean bond length averages each kind of bond's median. The formation energy is from the elements' crystals and molecules, whose runs had their own cutoff and k-meshes, with no correction. The electrons' responses are plain r²SCAN's. ε∞ is from our DFT code, by perturbation theory on a 3×3×3 mesh, with the cells as VASP had relaxed them. The ions' part of κ is VASP's, with Born charges from a finite field at one k-point. The spectrum is VASP's, of independent electrons on a 3×3×3 mesh, with the empty bands raised by HSE06's shift. Tauc's line is fitted where α is 30,000 to 200,000 per cm, and no gap is given where it ends well below the cells' lowest transitions. The index is at 633 nm, from our DFT code's ε∞, with that spectrum's dispersion.", "check_against_measurements": {"summary": "Against measurements on dense films and bulk glasses of oxides and oxynitrides, this method's mean error, and its root-mean-square error in a change, were: density 1% low and 5% (45 cases); Young's modulus 18% low and 21% (29 cases); index 1% high and 3% (34 cases); dielectric constant κ 3% low and 37% (76 cases); Tauc gap 13% low and 23% (31 cases, and 1 with no value). Over amorphous materials of all sorts, they were 1% high and 2% for 50 bond lengths, and 1% high and 13% for 53 coordination numbers. No formation energy or thermal conductivity was compared. Those cases had ε∞ from VASP's finite field at one k-point, so the index and κ with our DFT code's ε∞ haven't been compared with measurements.", "properties": {"density": {"bar": "met", "least_change_taken_as_resolved": "12%"}, "Young's modulus": {"bar": "missed, with an error in a change of 21% (23% among films), against a bar of 11% and 64% for predicting no change", "least_change_taken_as_resolved": "26%"}, "refractive index": {"bar": "missed, with an error in a change of 4.1% among films, against a bar of 3.5% and 19% for predicting no change", "least_change_taken_as_resolved": "7%"}, "dielectric constant κ": {"bar": "missed, with an error in a change of 37% (45% among films), against a bar of 15% and 90% for predicting no change", "least_change_taken_as_resolved": "57%"}, "mean bond length": {"bar": "missed, with an error in a change of 2.7% among films, against a bar of 2% and 22% for predicting no change", "least_change_taken_as_resolved": "4%"}, "mean coordination number": {"bar": "missed, with an error in a change of 13% (15% among films), against a bar of 10% and 69% for predicting no change", "least_change_taken_as_resolved": "17%"}}}, "density_g_per_cm3": {"mean": 6.268, "standard_error": 0.108, "cells": 6}, "youngs_modulus_gpa": {"mean": 124.503, "standard_error": 12.068, "cells": 6}, "refractive_index": {"mean": 2.078, "standard_error": 0.019, "cells": 4}, "static_dielectric_constant": {"mean": 13.371, "standard_error": 0.236, "cells": 4}, "tauc_gap_ev": {"mean": 2.348, "standard_error": 0.027, "cells": 4}, "mean_coordination": {"mean": 5.659, "standard_error": 0.05, "cells": 6}, "mean_bond_length_angstrom": {"mean": 2.053, "standard_error": 0.004, "cells": 6}, "formation_energy_ev_per_atom": {"mean": -1.772, "standard_error": 0.013, "cells": 6}, "reuss_lower_bound_on_youngs_modulus_gpa": 115.422, "neighbours": {"Ga": {"O": {"number": 4.657, "median_distance_angstrom": 1.896}}, "In": {"O": {"number": 5.824, "median_distance_angstrom": 2.166}}, "O": {"Ga": {"number": 0.418, "median_distance_angstrom": 1.896}, "In": {"number": 0.254, "median_distance_angstrom": 2.166}, "Sn": {"number": 2.346, "median_distance_angstrom": 2.068}}, "Sn": {"O": {"number": 5.865, "median_distance_angstrom": 2.068}}}, "spectrum": {"note": "Near and below the gap it includes the defect states that so fast a quench leaves.", "photon_energy_ev": [1.3, 1.8, 2.3, 2.8, 3.3, 3.8, 4.3, 4.8, 5.3], "epsilon_2": [0.0, 0.0, 0.03, 0.122, 0.373, 0.682, 1.035, 1.275, 1.507]}, "notes_on_the_results": {"remarks": ["HSE06's highest filled and lowest empty levels at Γ, which may be a defect's, lie 2.07, 2.30, 2.31, 2.13 eV apart in the cells. It puts the six levels on each side of the gap 1.12 eV further apart, on average, than r²SCAN does.", "Tauc's line is fitted to the cells' mean r²SCAN spectrum of independent electrons, raised by that much, where α is 30,000 to 200,000 cm⁻¹. α first reaches 10,000 cm⁻¹ at 2.95 eV and 100,000 cm⁻¹ at 4.30 eV.", "The cells' own indices are 2.130, 2.073, 2.038, 2.072, and those cells' mean density is 6.162 g/cm³."]}, "run_times": ["r²SCAN response to a field in our DFT code, 4 runs (98 to 103 atoms): 29 to 32 s each on one H100."]}